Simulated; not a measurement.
{"formula": "Zr3Fe8In", "space_group": "R3m", "property": "relaxed structure and formation energy", "method": {"name": "r²SCAN", "program": "dft", "known_error": "On magnetic metals in our tests, it missed measured formation enthalpies by 0.08 eV per atom and volumes by 2% on average. Its competing phases and elements may have used any of our builds. Put on one zero, their energies agreed within 0.13 meV per atom in nine of ten, but about one magnetic run in fifty ended in another state."}, "notes": ["A learned potential took the relaxation's first steps, and DFT finished it. No distortion of lower symmetry was looked for, except any that an order of spins or orbitals brings, so the crystal may be unstable against one.", "The hull is built from a list of measured and predicted phases of these elements, in the same method. Most of those were relaxed by a learned potential and then loosely by DFT, which in a few left the potential's cell as it was.", "In our tests the cohesive energies of 22 transition metals missed by 0.4 eV per atom on average, and a compound carries its elements' errors in proportion.", "The states at the Fermi level are averaged over about 0.1 eV.", "A label such as Zr1 counts that element's sites, in the structure's order.", "Our list of phases has no other structure of this formula, so none was compared.", "r²SCAN puts the magnetic metals Cr, Fe and Co too low in energy beside many of their compounds, so one that has been made can seem unstable, most of all where that element is among its competing phases. In our tests, the formation energies of CoSb, Co₂P, Zr₂Co, HfCo₂, FeGe, FeSi and Cr₃Si lay about 0.1 to 0.2 eV per atom above measured ones, but those of Pt's alloys with Cr or Fe (CrPt₃, FePt, FePt₃ and Fe₃Pt) lay about as far below.", "r²SCAN can give a metal moments that are too large, or that the real one lacks, and can choose the wrong order."], "structure": {"cell": {"a": 5.002, "c": 24.546}, "sites": [["Zr", "3a", 0, 0, 0], ["Zr", "3a", 0, 0, 0.1265], ["Zr", "3a", 0, 0, 0.5037], ["Fe", "3a", 0, 0, 0.314], ["Fe", "3a", 0, 0, 0.8136], ["Fe", "9b", 0.1659, 0.8341, 0.3976], ["Fe", "9b", 0.1675, 0.8325, 0.8966], ["In", "3a", 0, 0, 0.6274]], "relaxed_in": "r²SCAN", "before_relaxation": {"source": "a calculated one from the Alexandria database", "space_group": "R3m", "cell": {"a": 4.96, "c": 24.342}, "sites": [["Zr", "3a", 0, 0, 0], ["Zr", "3a", 0, 0, 0.1262], ["Zr", "3a", 0, 0, 0.5037], ["Fe", "3a", 0, 0, 0.3142], ["Fe", "3a", 0, 0, 0.8139], ["Fe", "9b", 0.1666, 0.8334, 0.3977], ["Fe", "9b", 0.1671, 0.8329, 0.897], ["In", "3a", 0, 0, 0.6275]]}}, "values": {"formation_energy_eV_per_atom": -0.165, "energy_above_hull_meV_per_atom": 17, "cohesive_energy_eV_per_atom": 4.9, "band_gap_eV": 0.0, "states_at_fermi_level_per_eV_per_atom": 0.65, "unenhanced_sommerfeld_coefficient_mJ_per_K2_per_mol_of_atoms": 1.52, "density_g_per_cm3": 7.82, "volume_Å3_per_atom": 14.77, "magnetic_order": "ferrimagnetic", "kind_of_order_is_decided_in_this_method": true, "net_moment_μB_per_formula_unit": 15.52, "dimensions_of_bonding": 3, "is_polar": true, "nearest_neighbours_Å": {"Fe–Fe": 2.49, "Zr–Fe": 2.9, "Fe–In": 2.92}, "neighbours": {"Zr1": "12 Fe (3 at 2.92, 3 at 2.93 and 6 at 2.96 Å), 3 In at 3.04 Å and 1 Zr at 3.10 Å", "Zr2": "12 Fe (3 at 2.92 and 9 at 2.93 Å) and 4 Zr (3 at 3.08 and 1 at 3.10 Å)", "Zr3": "12 Fe (6 at 2.90, 3 at 2.94 and 3 at 2.97 Å), 1 In at 3.04 Å and 3 Zr at 3.08 Å", "Fe1": "6 Fe at 2.51 Å, 3 Zr at 2.93 Å and 3 In at 2.93 Å [icosahedron]", "Fe2": "6 Fe at 2.50 Å and 6 Zr (3 at 2.93 and 3 at 2.94 Å) [icosahedron]", "Fe3": "6 Fe (2 at 2.49, 1 at 2.50 and 3 at 2.51 Å), 1 In at 2.92 Å and 5 Zr (2 at 2.93, 2 at 2.96 and 1 at 2.97 Å) [icosahedron]", "Fe4": "6 Fe (2 at 2.49, 1 at 2.50 and 3 at 2.51 Å), 4 Zr (2 at 2.90 and 2 at 2.92 Å) and 2 In at 2.96 Å [icosahedron]", "In": "12 Fe (3 at 2.92, 3 at 2.93 and 6 at 2.96 Å) and 4 Zr at 3.04 Å"}, "lowest_mixture_of_other_formulas": [{"formula": "ZrFe5", "space_group": "F-43m", "share_of_atoms": 0.556, "formation_energy_eV_per_atom": -0.113, "structure_is_by_analogy": true}, {"formula": "ZrFe2", "space_group": "Fd-3m", "share_of_atoms": 0.306, "formation_energy_eV_per_atom": -0.199, "structure_is_from": "the Materials Project"}, {"formula": "Zr2In3", "space_group": "P4/m", "share_of_atoms": 0.139, "formation_energy_eV_per_atom": -0.42, "structure_is_from": "Alexandria"}], "energy_above_that_mixture_meV_per_atom": 17}, "notes_on_the_results": {"notes": ["The formation energy is relative to ω-Zr (lower in r²SCAN than its usual form), ferromagnetic bcc Fe and tetragonal In.", "The relaxed crystal is itself among the listed phases, one built by analogy with a form of Zr₃Fe₈Al."]}, "run_times": {"relaxation_and_ground_state": ["The learned potential PET-OMat, first guess at the structure, which DFT may not use (12 atoms): 13 s on 4 vCPUs (AMD EPYC).", "r²SCAN single point, 2 runs (12 atoms, spin-polarised): 40 s (64 k-points) and 66 s (256 k-points, light settings) on 4 vCPUs (AMD EPYC).", "r²SCAN relaxation, 4 runs (spin-polarised): from 22 s (12 atoms, 256 k-points, 5 steps) to 81 s (12 atoms, 256 k-points, 6 steps) on 16 vCPUs (AMD EPYC), summing to 2.9 min.", "r²SCAN single point, 9 runs (12 atoms, 256 k-points, light settings): from 12 s to 51 s (spin-polarised) on 4 vCPUs (AMD EPYC), summing to 4.9 min.", "r²SCAN single point, 14 runs (spin-polarised): from 16 s to 49 s (both of those: 24 atoms, 128 k-points, light settings) on 16 vCPUs (AMD EPYC), summing to 6.2 min.", "r²SCAN single point with band energies (12 atoms, 512 k-points, bands at 150 k-points, spin-polarised): 45 s on 16 vCPUs (AMD EPYC).", "Together these used 3.1 vCPU-hours."]}}